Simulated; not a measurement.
{"formula": "KCaBO3", "space_group": "C2/m", "property": "Bader charges", "method": {"name": "r²SCAN, with Bader's analysis of the density", "program": "our DFT code", "known_error": "In our tests on over 100 crystals, our DFT code's and VASP's mean charges of an element differed by 0.01 e in the median, and by about 0.3 e at most, in perchlorates, where our DFT code's match a calculation with all the electrons."}, "notes": ["A Bader charge is not an oxidation state: in a salt it's usually smaller, and in an alloy it also counts how the atoms share the space.", "Our own script averages the atoms' charges, and gives any maximum of the density on a bond between two like atoms of a non-metal or metalloid to those atoms.", "The remaining notes are on the crystal's structure and ground state.", "The gap in r²SCAN is typically 20 to 30% too narrow, by our tests."], "caution": "The crystal's structure or ground state is in some doubt; see the notes after the results.", "values": {"mean_charges_e": {"K": 0.84, "Ca": 1.61, "B": 2.38, "O": -1.61}, "mean_basin_volumes_Å3": {"K": 18.0, "Ca": 14.0, "B": 1.8, "O": 17.7}}, "structure": {"cell": {"a": 11.288, "b": 5.382, "c": 5.914, "beta": 102.81}, "sites": [["K", "2a", 0, 0, 0], ["K", "2c", 0, 0, 0.5], ["Ca", "4i", 0.2817, 0, 0.2729], ["B", "4i", 0.3164, 0, 0.7471], ["O", "4i", 0.2203, 0, 0.8594], ["O", "8j", 0.1384, 0.2814, 0.3208]], "relaxed_in": "r²SCAN", "starting_structure": "a guess, made by putting other elements into a structure that a learned potential had relaxed, and scaling its cell"}, "ground_state": {"method": "r²SCAN", "program": "our DFT code", "energy_above_hull_meV_per_atom": 155, "magnetic_order": "none"}, "notes_on_the_results": {"notes": ["The remaining notes are on the crystal's structure and ground state.", "The crystal's relaxation moved far from the starting structure.", "The crystal lies 155 meV per atom above another structure of this formula, one from Alexandria in space group P6_3/mmc."]}, "run_times": {"this_property": ["Our DFT code, r²SCAN single point with Bader charges (12 atoms, 288 k-points): 8 s on 16 vCPUs (AMD EPYC)."]}}